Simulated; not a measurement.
{"series": "Ions by the loss of Cl from SiEtₙCl, in the gas", "what_changes": "the number of Et ligands, n", "about": "These values are gathered from the members' own records, and the series may have further members that aren't given here. A pair of members is compared in the methods that have both. The methods disagree on it if two put it in opposite orders, each by more than any stated margin, and it's otherwise too close to tell if one is within that margin. Signs are counted likewise. A percentage is null where the mean size is within the margin. Agreement between methods doesn't show that they're right.", "quantities": [{"quantity": "the threshold at 0 K of dissociative attachment, with the electron on what is lost, in eV", "methods_and_checks": ["A threshold is the least energy that an electron has to bring for the parts at rest, with no barrier or resonance calculated, and a negative one means that the step gives out energy. Single points in PySCF, in a triple-zeta basis with diffuse functions (quadruple zeta for CCSD(T)), on ωB97X-D3(BJ) structures, with a shared spin–orbit shift and, unless the value is vertical, zero-point energy. A member may never have been made. Each ion has the lowest form that any start reached. Other isomers weren't searched for, and may lie lower. Thresholds of attachment aren't checked against measurements."], "members": [{"member": "e⁻ + SiCl → Si + Cl⁻", "ωB97M-V": 0.88, "PBE0-D3(BJ)": 0.9, "r²SCAN-D4": 0.88, "B2GP-PLYP-D3(BJ)": 0.82, "CCSD(T)": 0.8}, {"member": "e⁻ + SiEtCl → SiEt + Cl⁻", "ωB97M-V": 1.06, "PBE0-D3(BJ)": 0.98, "r²SCAN-D4": 0.94, "B2GP-PLYP-D3(BJ)": 0.98, "CCSD(T)": 0.99}, {"member": "e⁻ + SiEt2Cl → SiEt2 + Cl⁻", "ωB97M-V": 0.13, "PBE0-D3(BJ)": 0.47, "r²SCAN-D4": 0.55, "B2GP-PLYP-D3(BJ)": 0.33, "CCSD(T)": 0.22}, {"member": "e⁻ + SiEt3Cl → SiEt3 + Cl⁻", "ωB97M-V": 1.6, "PBE0-D3(BJ)": 1.46, "r²SCAN-D4": 1.4, "B2GP-PLYP-D3(BJ)": 1.52, "CCSD(T)": 1.54}], "agreement": {"margin": 0.05, "all methods": {"on_each_member's_sign": {"agree": 4, "disagree": 0}, "on_each_pair's_order": {"agree": 6, "disagree": 0}}, "PBE0-D3(BJ) against ωB97M-V": {"on_each_member's_sign": {"agree": 4, "disagree": 0}, "on_each_pair's_order": {"agree": 6, "disagree": 0}, "mean_difference": 0.035, "mean_absolute_difference_as_percent_of_the_mean_size": 15.8, "mean_absolute_difference_in_changes_between_members_as_percent_of_their_mean_size": 33.6}, "r²SCAN-D4 against ωB97M-V": {"on_each_member's_sign": {"agree": 4, "disagree": 0}, "on_each_pair's_order": {"agree": 6, "disagree": 0}, "mean_difference": 0.025, "mean_absolute_difference_as_percent_of_the_mean_size": 20.2, "mean_absolute_difference_in_changes_between_members_as_percent_of_their_mean_size": 43.1}, "B2GP-PLYP-D3(BJ) against ωB97M-V": {"on_each_member's_sign": {"agree": 4, "disagree": 0}, "on_each_pair's_order": {"agree": 6, "disagree": 0}, "mean_difference": -0.005, "mean_absolute_difference_as_percent_of_the_mean_size": 11.4, "mean_absolute_difference_in_changes_between_members_as_percent_of_their_mean_size": 18.7}, "CCSD(T) against ωB97M-V": {"on_each_member's_sign": {"agree": 4, "disagree": 0}, "on_each_pair's_order": {"agree": 6, "disagree": 0}, "mean_difference": -0.03, "mean_absolute_difference_as_percent_of_the_mean_size": 8.2, "mean_absolute_difference_in_changes_between_members_as_percent_of_their_mean_size": 11.3}}}, {"quantity": "the threshold at 0 K of dissociative ionisation, in eV", "methods_and_checks": ["A threshold is the least energy that an electron has to bring for the parts at rest, with no barrier or resonance calculated, and a negative one means that the step gives out energy. Single points in PySCF, in a triple-zeta basis with diffuse functions (quadruple zeta for CCSD(T)), on ωB97X-D3(BJ) structures, with a shared spin–orbit shift and, unless the value is vertical, zero-point energy. A member may never have been made. Each ion has the lowest form that any start reached. Other isomers weren't searched for, and may lie lower. The check that follows covers only the members that are marked as within it. On 16 measured thresholds of dissociative ionisation (of halomethanes, three hydrides and three carbonyls), ωB97M-V is off by a mean of 0.25 eV (2.1%), which passes the limit of 3% that was set beforehand, as do its trends."], "members": [{"member": "e⁻ + SiCl → Si⁺ + Cl + 2 e⁻", "ωB97M-V": 12.36, "PBE0-D3(BJ)": 12.61, "r²SCAN-D4": 12.74, "B2GP-PLYP-D3(BJ)": 12.33, "CCSD(T)": 12.44}, {"member": "e⁻ + SiEtCl → SiEt⁺ + Cl + 2 e⁻", "ωB97M-V": 11.22, "PBE0-D3(BJ)": 11.3, "r²SCAN-D4": 11.37, "B2GP-PLYP-D3(BJ)": 11.26, "CCSD(T)": 11.33}, {"member": "e⁻ + SiEt2Cl → SiEt2⁺ + Cl + 2 e⁻", "ωB97M-V": 11.26, "PBE0-D3(BJ)": 11.29, "r²SCAN-D4": 11.35, "B2GP-PLYP-D3(BJ)": 11.3, "CCSD(T)": 11.38}, {"member": "e⁻ + SiEt3Cl → SiEt3⁺ + Cl + 2 e⁻", "ωB97M-V": 11.03, "PBE0-D3(BJ)": 10.98, "r²SCAN-D4": 11.04, "B2GP-PLYP-D3(BJ)": 10.98, "CCSD(T)": 11.11}], "agreement": {"margin": 0.05, "all methods": {"on_each_member's_sign": {"agree": 4, "disagree": 0}, "on_each_pair's_order": {"agree": 5, "disagree": 0, "too_close_to_tell": 1}}, "PBE0-D3(BJ) against ωB97M-V": {"on_each_member's_sign": {"agree": 4, "disagree": 0}, "on_each_pair's_order": {"agree": 5, "disagree": 0, "too_close_to_tell": 1}, "mean_difference": 0.0775, "mean_absolute_difference_as_percent_of_the_mean_size": 0.9, "mean_absolute_difference_in_changes_between_members_as_percent_of_their_mean_size": 23.6}, "r²SCAN-D4 against ωB97M-V": {"on_each_member's_sign": {"agree": 4, "disagree": 0}, "on_each_pair's_order": {"agree": 5, "disagree": 0, "too_close_to_tell": 1}, "mean_difference": 0.157, "mean_absolute_difference_as_percent_of_the_mean_size": 1.4, "mean_absolute_difference_in_changes_between_members_as_percent_of_their_mean_size": 29.0}, "B2GP-PLYP-D3(BJ) against ωB97M-V": {"on_each_member's_sign": {"agree": 4, "disagree": 0}, "on_each_pair's_order": {"agree": 5, "disagree": 0, "too_close_to_tell": 1}, "mean_difference": 0.0, "mean_absolute_difference_as_percent_of_the_mean_size": 0.3, "mean_absolute_difference_in_changes_between_members_as_percent_of_their_mean_size": 8.4}, "CCSD(T) against ωB97M-V": {"on_each_member's_sign": {"agree": 4, "disagree": 0}, "on_each_pair's_order": {"agree": 5, "disagree": 0, "too_close_to_tell": 1}, "mean_difference": 0.0975, "mean_absolute_difference_as_percent_of_the_mean_size": 0.9, "mean_absolute_difference_in_changes_between_members_as_percent_of_their_mean_size": 3.7}}}, {"quantity": "the threshold at 0 K of dissociative attachment, with the electron on what remains, in eV", "methods_and_checks": ["A threshold is the least energy that an electron has to bring for the parts at rest, with no barrier or resonance calculated, and a negative one means that the step gives out energy. Single points in PySCF, in a triple-zeta basis with diffuse functions (quadruple zeta for CCSD(T)), on ωB97X-D3(BJ) structures, with a shared spin–orbit shift and, unless the value is vertical, zero-point energy. A member may never have been made. Each ion has the lowest form that any start reached. Other isomers weren't searched for, and may lie lower. Thresholds of attachment aren't checked against measurements."], "members": [{"member": "e⁻ + SiCl → Si⁻ + Cl", "ωB97M-V": 3.19, "PBE0-D3(BJ)": 2.97, "r²SCAN-D4": 2.92, "B2GP-PLYP-D3(BJ)": 3.08, "CCSD(T)": 2.92}, {"member": "e⁻ + SiEtCl → SiEt⁻ + Cl", "ωB97M-V": 3.88, "PBE0-D3(BJ)": 3.53, "r²SCAN-D4": 3.44, "B2GP-PLYP-D3(BJ)": 3.67, "CCSD(T)": 3.61}, {"member": "e⁻ + SiEt2Cl → SiEt2⁻ + Cl", "ωB97M-V": 3.29, "PBE0-D3(BJ)": 3.34, "r²SCAN-D4": 3.35, "B2GP-PLYP-D3(BJ)": 3.32, "CCSD(T)": 3.19}, {"member": "e⁻ + SiEt3Cl → SiEt3⁻ + Cl", "ωB97M-V": 4.13, "PBE0-D3(BJ)": 4.12, "r²SCAN-D4": 4.13, "B2GP-PLYP-D3(BJ)": 4.12, "CCSD(T)": 4.01}], "agreement": {"margin": 0.05, "all methods": {"on_each_member's_sign": {"agree": 4, "disagree": 0}, "on_each_pair's_order": {"agree": 6, "disagree": 0}}, "PBE0-D3(BJ) against ωB97M-V": {"on_each_member's_sign": {"agree": 4, "disagree": 0}, "on_each_pair's_order": {"agree": 6, "disagree": 0}, "mean_difference": -0.132, "mean_absolute_difference_as_percent_of_the_mean_size": 4.3, "mean_absolute_difference_in_changes_between_members_as_percent_of_their_mean_size": 41.3}, "r²SCAN-D4 against ωB97M-V": {"on_each_member's_sign": {"agree": 4, "disagree": 0}, "on_each_pair's_order": {"agree": 6, "disagree": 0}, "mean_difference": -0.162, "mean_absolute_difference_as_percent_of_the_mean_size": 5.3, "mean_absolute_difference_in_changes_between_members_as_percent_of_their_mean_size": 51.9}, "B2GP-PLYP-D3(BJ) against ωB97M-V": {"on_each_member's_sign": {"agree": 4, "disagree": 0}, "on_each_pair's_order": {"agree": 6, "disagree": 0}, "mean_difference": -0.075, "mean_absolute_difference_as_percent_of_the_mean_size": 2.5, "mean_absolute_difference_in_changes_between_members_as_percent_of_their_mean_size": 24.0}, "CCSD(T) against ωB97M-V": {"on_each_member's_sign": {"agree": 4, "disagree": 0}, "on_each_pair's_order": {"agree": 6, "disagree": 0}, "mean_difference": -0.19, "mean_absolute_difference_as_percent_of_the_mean_size": 5.2, "mean_absolute_difference_in_changes_between_members_as_percent_of_their_mean_size": 19.4}}}]}